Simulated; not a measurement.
{"formula": "As3Se4", "space_group": "R-3m", "property": "one free layer's structure and bands, and the energy to peel it off the crystal", "method": {"name": "r²SCAN+rVV10", "program": "dft", "known_error": "In our tests its exfoliation energies lay within the wide scatter of measurements for three crystals and 35% under the one measurement for a fourth, and of gapless layers only graphene has been compared, whose work function it put 0.3 eV too low."}, "notes": ["The layer's values leave out spin–orbit coupling.", "The shortest contact between the crystal's layers is Se–Se.", "The layer was relaxed with about 14 Å of vacuum between its images, keeping its symmetry, and wasn't tested for distortions or unstable vibrations. Its cell is converged to about 0.3% by its stress, with any steps made between relaxations in fixed cells.", "The space group and the ground state are the bulk crystal's, as are the sizes of the errors in the later notes, though their warnings about the method hold for the layer too."], "values": {"exfoliation_energy_meV_per_Å2": 21.1, "exfoliation_energy_meV_per_atom": 40, "layer_band_gap_eV": 0.0, "layer_states_at_fermi_level_per_eV_per_atom": 0.44, "layer_work_function_eV": 4.49, "layer_magnetic_order": "none", "layer_thickness_between_outermost_nuclei_Å": 9.28, "layer_strain_when_freed_percent": -0.4, "layer_spacing_in_the_crystal_Å": 12.01, "shortest_contact_between_layers_Å": 3.58}, "structure": {"free_layer": {"layer_group_in_its_standard_setting": "p-3m1", "cell": {"a": 3.894, "b": 3.894, "gamma": 120.0}, "columns": ["element", "x", "y", "height_Å"], "atoms": [["As", 0.6667, 0.3333, -3.331], ["As", 0.0, 0.0, 0.0], ["As", 0.3333, 0.6667, 3.331], ["Se", 0.0, 0.0, -4.641], ["Se", 0.3333, 0.6667, -1.535], ["Se", 0.6667, 0.3333, 1.535], ["Se", 0.0, 0.0, 4.641]], "relaxed_in": "r²SCAN+rVV10"}, "bulk_crystal": {"cell": {"a": 3.91, "c": 36.038}, "sites": [["As", "3a", 0, 0, 0], ["As", "6c", 0, 0, 0.4248], ["Se", "6c", 0, 0, 0.1281], ["Se", "6c", 0, 0, 0.2909]], "relaxed_in": "r²SCAN+rVV10", "starting_structure": "a guess, made by putting other elements into another crystal's structure, and relaxing or resizing it with learned potentials"}}, "ground_state": {"method": "r²SCAN+rVV10", "program": "dft", "energy_above_hull_meV_per_atom": 133, "magnetic_order": "none"}, "run_times": {"this_property": ["r²SCAN+rVV10 single point, 5 runs (7 atoms, 1,176 k-points): 16 to 22 s each on 16 vCPUs (AMD EPYC), summing to 91 s.", "r²SCAN+rVV10 single point, 2 runs (7 atoms, 196 k-points, cell with vacuum): 11 to 15 s each on 4 vCPUs (AMD EPYC).", "r²SCAN+rVV10 relaxation in a fixed cell, 3 runs (7 atoms, 196 k-points, cell with vacuum, 5 steps): 8 to 11 s each on 16 vCPUs (AMD EPYC), summing to 29 s.", "r²SCAN+rVV10 single point with band energies (7 atoms, 196 k-points, bands at 121 k-points, cell with vacuum): 13 s on 16 vCPUs (AMD EPYC).", "Together these used 37 vCPU-minutes."]}}